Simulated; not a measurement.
{"series": "Loss of X from CoX as a radical, in the gas", "what_changes": "the ligand X", "about": "These values are gathered from the members' own records, and the series may have further members that aren't given here. A pair of members is compared in the methods that have both. The methods disagree on it if two put it in opposite orders, each by more than any stated margin, and it's otherwise too close to tell if one is within that margin. Signs are counted likewise. A percentage is null where the mean size is within the margin. Agreement between methods doesn't show that they're right.", "quantities": [{"quantity": "the reaction's enthalpy at 298 K, in kJ/mol", "methods_and_checks": ["Single points, in Gaussian bases, on PBE0-D3(BJ) structures, with shared vibrational and spin–orbit terms. CCSD(T) is in a triple-zeta basis, with MP2's correction to quadruple zeta. A member may never have been made. The check that follows covers only the members that are marked as within it. On 30 measured transition metals' bond enthalpies (nearly all to F, Cl or methyl, and none of them to Zr or Hf), ωB97M-V is off by a mean of 18 kJ/mol (4.8%), and passes the marks that were set beforehand."], "members": [{"member": "CoF (X = F)", "note": "It's within the check. ωB97M-V's reaction energy is 32 kJ/mol above CCSD(T)'s 388 (both electronic), so the main value is unsure. In ωB97M-V, CoF is a mixture of spins (⟨S²⟩ is 2.33, against 2.00 for a pure triplet), and its energy isn't corrected for that. CCSD(T) is unsure for CoF, whose T1 diagnostic is 0.103.", "ωB97M-V": 416.7, "PBE0-D3(BJ)": 415.3, "r²SCAN-D4": 450.7, "ωB97M(2)": 425.9, "CCSD(T)": 385.0}, {"member": "CoCl (X = Cl)", "note": "It's within the check. ωB97M-V's reaction energy is 32 kJ/mol above CCSD(T)'s 322 (both electronic), so the main value is unsure. CCSD(T) is unsure for CoCl, whose T1 diagnostic is 0.065.", "ωB97M-V": 349.8, "PBE0-D3(BJ)": 353.1, "r²SCAN-D4": 381.0, "ωB97M(2)": 361.0, "CCSD(T)": 317.6}, {"member": "CoBr (X = Br)", "note": "It's within the check. CCSD(T) is unsure for CoBr, whose T1 diagnostic is 0.050.", "ωB97M-V": 290.2, "PBE0-D3(BJ)": 303.2, "r²SCAN-D4": 329.7, "ωB97M(2)": 313.5, "CCSD(T)": 270.0}, {"member": "CoI (X = I)", "note": "It's within the check. CoI has a degenerate ground state, whose spin–orbit lowering (about 9 kJ/mol to first order) is treated only roughly, and may be missed in part or wholly. Every method shares that error. Co has a degenerate ground state, whose spin–orbit lowering (about 10 kJ/mol to first order) is treated only roughly, and may be missed in part or wholly. Every method shares that error. CCSD(T) is unsure for CoI, whose T1 diagnostic is 0.042.", "ωB97M-V": 231.9, "PBE0-D3(BJ)": 248.7, "r²SCAN-D4": 269.3, "ωB97M(2)": 258.1, "CCSD(T)": 213.8}], "agreement": {"margin": 4.0, "all methods": {"on_each_member's_sign": {"agree": 4, "disagree": 0}, "on_each_pair's_order": {"agree": 6, "disagree": 0}}, "PBE0-D3(BJ) against ωB97M-V": {"on_each_member's_sign": {"agree": 4, "disagree": 0}, "on_each_pair's_order": {"agree": 6, "disagree": 0}, "mean_difference": 7.93, "mean_absolute_difference_as_percent_of_the_mean_size": 2.7, "mean_absolute_difference_in_changes_between_members_as_percent_of_their_mean_size": 10.5}, "r²SCAN-D4 against ωB97M-V": {"on_each_member's_sign": {"agree": 4, "disagree": 0}, "on_each_pair's_order": {"agree": 6, "disagree": 0}, "mean_difference": 35.5, "mean_absolute_difference_as_percent_of_the_mean_size": 11.0, "mean_absolute_difference_in_changes_between_members_as_percent_of_their_mean_size": 4.6}, "ωB97M(2) against ωB97M-V": {"on_each_member's_sign": {"agree": 4, "disagree": 0}, "on_each_pair's_order": {"agree": 6, "disagree": 0}, "mean_difference": 17.5, "mean_absolute_difference_as_percent_of_the_mean_size": 5.4, "mean_absolute_difference_in_changes_between_members_as_percent_of_their_mean_size": 10.3}, "CCSD(T) against ωB97M-V": {"on_each_member's_sign": {"agree": 4, "disagree": 0}, "on_each_pair's_order": {"agree": 6, "disagree": 0}, "mean_difference": -25.5, "mean_absolute_difference_as_percent_of_the_mean_size": 7.9, "mean_absolute_difference_in_changes_between_members_as_percent_of_their_mean_size": 8.8}}}, {"quantity": "the length of the bond that breaks, in Å", "methods_and_checks": ["Relaxed in PBE0-D3(BJ), in the DFT code. On 33 measured gas-phase bond lengths, PBE0-D3(BJ) is off by a mean of 0.009 Å (0.5%), and passes the marks that were set beforehand."], "members": [{"member": "CoF (X = F)", "PBE0-D3(BJ)": 1.735}, {"member": "CoCl (X = Cl)", "PBE0-D3(BJ)": 2.074}, {"member": "CoBr (X = Br)", "PBE0-D3(BJ)": 2.208}, {"member": "CoI (X = I)", "PBE0-D3(BJ)": 2.386}]}]}